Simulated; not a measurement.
{"formula": "CuTe", "space_group": "Pmmn", "property": "relaxed structure and ground state", "method": {"name": "B3LYP", "program": "dft", "in_general": "The crystal is relaxed with density functional theory in a plane-wave PAW code, using B3LYP, a hybrid functional that was fitted to molecules, with a fifth of exact exchange, with spin. DFT starts from a learned potential's guess (PET-MAD or PET-OMat) where that lies near the starting structure, and from the starting structure too where the guess goes far. A few collinear magnetic orders are tried wherever a moment survives, and the relaxation keeps the starting symmetry unless such an order lowers it. All this is at 0 K, for perfectly ordered crystals, without zero-point energy, spin–orbit coupling, a Hubbard U or long-range dispersion forces. Here r²SCAN relaxes each crystal first and searches its magnetic orders. B3LYP then relaxes it again on a coarser k-mesh, and its energy is corrected to the usual mesh by the change that r²SCAN shows between the two. In HSE06, where we tested it, that leaves an error of about 2 meV per atom in an insulator, and up to 20 in a metal. Where both functionals give a crystal no moments and a gap of over 0.15 eV, and r²SCAN shows that the coarser mesh displaces its structure, that is corrected in the same way."}, "notes": ["B3LYP began from r²SCAN's result, and ran on a coarser k-mesh. Its energy is corrected to the usual mesh by the change that r²SCAN shows between the two, which in a metal leaves it uncertain by 5 to 20 meV per atom."], "caution": "Some of these results are doubtful; see the notes after them.", "structure": {"origin_choice": 2, "cell": {"a": 3.288, "b": 4.163, "c": 10.824}, "sites": [["Cu", "2a", 0.25, 0.25, 0.0281], ["Te", "2b", 0.25, 0.75, 0.1779]], "relaxed_in": "B3LYP", "starting_structure": "a measured one from the Crystallography Open Database", "before_relaxation": {"space_group": "Pmmn", "origin_choice": 2, "cell": {"a": 3.155, "b": 4.092, "c": 6.956}, "sites": [["Cu", "2a", 0.25, 0.25, 0.0473], ["Te", "2b", 0.25, 0.75, 0.2787]]}}, "values": {"volume_Å3_per_atom": 37.04, "density_g_per_cm3": 4.28, "formation_energy_eV_per_atom": -0.09, "band_gap_eV": 0.0, "magnetic_order": "none"}, "measured": ["The calculation began from the structure of COD 1526237 (Pertlik, Mineralogy and Petrology 71, 149, 2001)."], "notes_on_the_results": {"notes": ["Relaxed CuTe: space group Pmmn, 4 atoms in the primitive cell, 37.04 Å³ per atom, 4.28 g/cm³", "Neighbours: Cu has 4 Te (2 at 2.64 and 2 at 2.77 Å) and 6 Cu (4 at 2.72 and 2 at 3.29 Å). Te has 4 Cu (2 at 2.64 and 2 at 2.77 Å).", "The strongest bonds, judged by their lengths, form layers, and the shortest contact between those is Te–Te at 7.46 Å.", "Formation energy: −0.090 eV per atom, from fcc Cu (space group Fm-3m) and trigonal Te (space group P3_121).", "Magnetism: no moments. No lower state with moments came from a search in r²SCAN, or from a start with high spins in B3LYP.", "r²SCAN had relaxed the crystal to 24.15 Å³ per atom.", "Band gap (B3LYP): none, so it is a metal."], "on_the_method": {"caveats": ["Its layers, chains or molecules are all but unbound in this functional, so its volume probably depends on where the relaxation stopped."]}}, "run_times": {"this_calculation": ["r²SCAN single point, 6 runs (4 atoms): from 4 s (336 k-points, light settings) to 15 s (1,430 k-points) on 4 vCPUs, summing to 49 s.", "r²SCAN relaxation (4 atoms, 392 k-points, 7 steps): 12 s on 4 vCPUs (AMD EPYC).", "r²SCAN relaxation (4 atoms, 2,184 k-points, 6 steps): 12 s on 16 vCPUs (AMD EPYC).", "B3LYP single point, 4 runs (4 atoms, 256 k-points): from 44 s to 6.5 min (spin-polarised) on 16 vCPUs, summing to 11 min.", "PBEsol+U single point (4 atoms, 24 k-points, spin-polarised): 4 s on 4 vCPUs (AMD EPYC).", "B3LYP relaxation, 2 runs (4 atoms): 13 min (192 k-points, 10 steps) and 22 min (256 k-points, 21 steps) on 16 vCPUs.", "Together these used 12 vCPU-hours."]}}